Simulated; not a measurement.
{"formula": "Ti3Zn5", "space_group": "Cmmm", "property": "altermagnetism and spin splitting", "method": {"name": "r²SCAN", "program": "dft", "known_error": "Its classing of a given order agreed with a second analysis for all 137 antiferromagnets in our tests, so it is as sure as the calculated order and structure."}, "notes": ["The remaining notes are on the crystal's structure and ground state.", "r²SCAN can give a metal moments that are too large, or that the real one lacks, and can choose the wrong order."], "structure": {"cell": {"a": 7.886, "b": 7.815, "c": 3.917}, "sites": [["Ti", "2a", 0, 0, 0], ["Ti", "4j", 0, 0.2503, 0.5], ["Zn", "2b", 0.5, 0, 0], ["Zn", "4e", 0.25, 0.25, 0], ["Zn", "4h", 0.2486, 0, 0.5]], "relaxed_in": "r²SCAN", "starting_structure": "a calculated one from the Alexandria database"}, "values": {"is_altermagnet": false, "largest_spin_moment_within_a_sphere_μB": 0.82}, "ground_state": {"method": "r²SCAN", "program": "dft", "energy_above_hull_meV_per_atom": 83, "magnetic_order": "antiferromagnetic"}, "notes_on_the_results": {"notes": ["In the calculated order, spins are parallel out to 2.77 Å, and opposed in 1/4 of the Ti2–Ti2 pairs at 3.91 Å and in none of the Ti1–Ti1 pairs at 3.92 Å. An element's sites are numbered as they come in the structure. The real crystal's pattern can be another.", "It isn't an altermagnet, since a translation takes one spin's atoms to the other's, which makes the two spins' bands the same at every k-point. None of the orders that were searched is one."]}}